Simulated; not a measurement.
{"formula": "C6H12Cl2MnN4O2", "space_group": "P2_1/c", "property": "magnetic ground state among collinear orders", "method": {"name": "r²SCAN+rVV10", "program": "dft", "known_error": "On insulators without a U in our tests, it told rightly whether a magnet has a net moment or is an antiferromagnet in 124 of 135, missed measured ordered moments by 0.4 μB on average, and gave an order to 9 of 22 that really have none. Its competing phases and elements may have used any of our builds. Put on one zero, their energies agreed within 0.13 meV per atom in nine of ten, but about one magnetic run in fifty ended in another state."}, "notes": ["The moments are spins alone, and a site's is that within a sphere whose radius is about 0.4 of its atom's shortest bond.", "Without a U, the gap in r²SCAN+rVV10 of a compound with moments on an open d shell can be several times too narrow."], "caution": "Some of these results are doubtful; see the notes after them.", "structure": {"cell": {"a": 7.851, "b": 9.125, "c": 7.985, "beta": 95.56}, "sites": [["Mn", "2a", 0, 0, 0], ["C", "4e", 0.3393, 0.0195, 0.2531], ["C", "4e", 0.3634, 0.1531, 0.0334], ["C", "4e", 0.4944, 0.5651, 0.2375], ["O", "4e", 0.085, 0.0319, 0.7485], ["N", "4e", 0.2514, 0.075, 0.1093], ["N", "4e", 0.4819, 0.6502, 0.3776], ["H", "4e", 0.0287, 0.1076, 0.6759], ["H", "4e", 0.0843, 0.5564, 0.179], ["H", "4e", 0.2772, 0.5501, 0.8378], ["H", "4e", 0.3376, 0.2102, 0.9155], ["H", "4e", 0.372, 0.6949, 0.4137], ["H", "4e", 0.3855, 0.5441, 0.1482], ["Cl", "4e", 0.1173, 0.7383, 0.0129]], "relaxed_in": "r²SCAN+rVV10", "starting_structure": "a measured one from the Crystallography Open Database"}, "values": {"magnetic_order": "antiferromagnetic", "kind_of_order_is_decided_in_this_method": true, "net_moment_μB_per_formula_unit": 0.0, "site_moments_μB": {"Mn": [4.23, -4.23]}, "list_of_orders": [{"order": "the ground state's order (spins opposed in all of the Mn–Mn pairs at 6.06 Å and none at 7.85 Å)", "energy_meV_per_magnetic_atom": -1.1}, {"order": "spins opposed in all of the Mn–Mn pairs at 6.06 Å and all at 7.85 Å", "energy_meV_per_magnetic_atom": -1.1}, {"order": "spins opposed in half of the Mn–Mn pairs at 6.06 Å and all at 7.85 Å", "energy_meV_per_magnetic_atom": -0.6}, {"order": "spins opposed in half of the Mn–Mn pairs at 6.06 Å and none at 7.85 Å", "energy_meV_per_magnetic_atom": -0.6}, {"order": "parallel spins", "energy_meV_per_magnetic_atom": 0}]}, "ground_state": {"method": "r²SCAN+rVV10", "program": "dft", "energy_above_hull_meV_per_atom": 153}, "notes_on_the_results": {"notes": ["By their coarse meshes of k-points, the list's energies can be several meV off.", "Spins are opposed in all of the Mn–Mn pairs at 6.06 Å and in none at 7.85 Å. The spins form alternating (010) layers, 4.6 Å apart. With its spins parallel, the net moment is 5.00 μB per formula unit, which counts the spin outside the spheres too.", "This is the lowest state found from six collinear starts. The list's distances and energies, per Mn, are from rougher runs with fewer k-points, on the structure relaxed from parallel spins. With the full k-points, and relaxed only where that promised a gain, this state lies 1.1 meV per Mn below parallel spins. Relaxing this order promised next to no gain, so its structure is the one to which the parallel start relaxed. The list leaves out further states, from −0.1 up."]}}